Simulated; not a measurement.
{"property": "binding energies and charge levels of a defect pair", "host": "zinc-blende GaAs", "formula": "GaAs", "space_group": "F-43m", "defect": "As on a site of Ga next to S on a site of As", "symbol": "As_Ga–S_As", "method": "The defects' values and the gaps are calculated by DFT, and not measured. The main ones are the hybrid HSE06's, with r²SCAN's beside them where those were obtained. The program is the DFT code, a plane-wave PAW code, at 420 eV, with one mean-value k-point in each supercell. In every functional the cell is held at r²SCAN's lattice, and the host's sites and the distances between them are r²SCAN's. At each charge r²SCAN relaxed many starts in the small cell (sites, bonds made or broken, spins and random moves), and the best of those in the main cell. HSE06 then relaxed the best few at the charges that might be stable, with further starts where a carrier might settle on one atom. In the main cell the lowest states' energies add r²SCAN's change from that k-point to a 2×2×2 mesh. Charged cells have Kumagai and Oba's correction (Phys. Rev. B 89, 195205), by our own code, with the static permittivity. Band edges are the perfect crystal's in the same functional, a hybrid's from a coarse mesh plus r²SCAN's change to a fine one, and they aren't shifted to the measured gap. As a check of the size, r²SCAN's lowest structures were relaxed again in the large cell. There is no spin–orbit coupling, dispersion term or vibrational energy. Each run's spin is collinear and fixed. Open shells with no net spin were tried only on dangling bonds in a covalent crystal, or where some moments had turned over by themselves. Holes on separate anions were mostly tried only with parallel spins, so their net spin is undecided.", "known_error": "Against 60 measured levels of pairs, most of them in Si and none a deep one in an oxide, this method's HSE06 missed by 0.09 eV on average and by at most 0.42, so close levels or spins may be in the wrong order, and 14 of the 60 came out metastable or at or beyond a band's edge. Against 18 measured binding energies HSE06 missed by 0.21 eV on average and by at most 0.74, nearly always binding too strongly. Other functionals' values weren't checked against measurements. Levels in wide-gap oxides and nitrides are probably less sure, since they move with the share of exact exchange. The large cell moved about 95% of r²SCAN's levels and bindings by 0.09 eV or less, though it tends to move a layered host's further. Searching 61 defects again, with three times the random moves, found a lower state in HSE06 for 5 of them, by 0.2 to 0.5 eV, and at 7 of 183 stable charges.", "definitions": "The two parts are nearest neighbours of their kinds of site, and an interstitial lies beside its partner or on an atom beside it. A binding energy is the separate parts' energy less the pair's, so it's positive where they attract. At a fixed charge the parts share it in the cheapest way that their counted states allow, which may leave a hole (h⁺) or an electron (e⁻) to the crystal. At a given Fermi level each has its own stable charge, and electrons come and go at that level. A neutral defect is the lowest of its neutral state and its charged ones with their carriers given to the crystal, at the band's edge or self-trapped. Each charge has the lowest sites, shape and spin that were found for it, so a level may join states on unlike sites. Levels are thermodynamic. Stable charges, structures and unlabelled values are HSE06's. A level at or just beyond an edge is of a localised state, and may lie inside the real gap, above all where HSE06's is too narrow. Another functional's values are for the same charges, from its own valence band, and may lie outside its own gap. They're left out where no such state was obtained in it, or its lowest isn't counted. A state isn't counted if a carrier has over 30% of its weight spread on the far half of the atoms, so shallow, hydrogen-like levels are missing, and such a donor or acceptor shows as charged across the gap. Nor is one in which the host breaks down at an extreme charge, by joining its anions with more holes than the parts bring or by further atoms leaving their sites, though most that have a milder charge's shape do count, as do most pairs with v_O at +2. Such states weren't searched in full. A state's energy is its cell's less the perfect cell's, with its electrons exchanged at the valence band's top and no reservoir for its atoms. Its nearest atoms are in Å from its middle. An atom's moment is the spin in its share of the cell, which can be a neighbour's dangling bond's. A small v is a vacancy.", "notes_with_values_in_HSE06_unless_they_name_another_method": [], "band_gap_eV": {"HSE06": 1.35, "r2SCAN": 0.96}, "binding_energies": {"at_fixed_charge": [{"reaction": "As_Ga(0) + S_As(+1) → As_Ga–S_As(+1)", "binding_eV": {"HSE06": 0.93, "r2SCAN": 0.83, "r2SCAN_in_the_large_cell": 0.84}}], "by_fermi_level_in_HSE06": [{"fermi_level": "the valence band's top", "reaction": "As_Ga(+2) + S_As(+1) + 2 e⁻ → As_Ga–S_As(+1)", "binding_eV": {"HSE06": -0.42}}, {"fermi_level": "mid-gap", "reaction": "As_Ga(+1) + S_As(+1) + e⁻ → As_Ga–S_As(+1)", "binding_eV": {"HSE06": 0.75}}, {"fermi_level": "the conduction band's bottom", "reaction": "As_Ga(0) + S_As(+1) → As_Ga–S_As(+1)", "binding_eV": {"HSE06": 0.93}}], "between_neutral_defects_in_HSE06": {"binding_eV": {"HSE06": 0.93}, "with_their_carriers_in_the_crystal": ["As_Ga–S_As(+1)", "S_As(+1)"]}}, "stable_charges_in_HSE06": [1], "charge_transition_levels": [], "levels_at_or_just_beyond_an_edge_in_HSE06": [{"transition": "(+1/-1)", "above_valence_band_eV": {"HSE06": 1.41, "r2SCAN": 1.17, "r2SCAN_in_the_large_cell": 1.17}, "below_conduction_band_in_HSE06_eV": -0.06}], "parts_alone": {"As_Ga": {"stable_charges_in_HSE06": [2, 1, 0], "charge_transition_levels": [{"transition": "(+2/+1)", "above_valence_band_eV": {"HSE06": 0.49, "r2SCAN": 0.2, "r2SCAN_in_the_large_cell": 0.22}, "below_conduction_band_in_HSE06_eV": 0.86}, {"transition": "(+1/0)", "above_valence_band_eV": {"HSE06": 0.85, "r2SCAN": 0.6, "r2SCAN_in_the_large_cell": 0.61}, "below_conduction_band_in_HSE06_eV": 0.49}]}, "S_As": {"stable_charges_in_HSE06": [1], "charge_transition_levels": []}}, "states": [{"method": "HSE06, with r²SCAN's change to the finer mesh in its energy", "charge": 1, "stable_for_fermi_levels_eV": [0.0, 1.35], "net_spin_μB": 0, "structure": "One S lies 0.60 Å from a 4-fold site of As, with 3 Ga at 2.34 to 2.35 Å. One As lies on a 4-fold site of Ga, with 3 As at 2.47 Å and 1 S at 3.06 Å. Those two atoms are 3.06 Å apart.", "energy_eV": {"HSE06": 2881.762}, "of_which_Kumagai_Oba_correction_eV": 0.078, "nearest_atoms": ["S 0.88 0.89 0.88", "As -0.88 -0.89 -0.88", "Ga 2.03 2.04 -0.81", "Ga -0.81 2.04 2.04", "Ga 2.03 -0.80 2.03", "As 0.44 -2.36 -2.36", "As -2.36 -2.36 0.44", "As -2.35 0.44 -2.35"], "next_state_found": {"method": "HSE06", "higher_by_eV": {"HSE06": 0.4}, "net_spin_μB": 0, "structure": "One As lies between the sites, with 3 As at 2.45 Å and 3 Ga at 3.10 Å. One S lies on a 4-fold site of As, with 3 Ga at 2.37 Å. A 4-fold site of Ga is empty, 1.35 Å from the As and 2.54 Å from the S. Those two atoms are 3.89 Å apart."}}, {"method": "HSE06, with r²SCAN's change to the finer mesh in its energy", "charge": 0, "stable_for_fermi_levels_eV": null, "net_spin_μB": 1, "structure": "One As lies 0.55 Å from a 4-fold site of Ga, with 3 As at 2.43 to 2.86 Å and 1 S at 2.96 Å. One S lies 0.66 Å from a 4-fold site of As, with 3 Ga at 2.34 to 2.36 Å and 1 As at 2.96 Å. Those two atoms are 2.96 Å apart. Its largest moments, in μB, are 0.44 on As and 0.17 on As.", "energy_eV": {"HSE06": 2883.32}, "of_which_Kumagai_Oba_correction_eV": 0}, {"method": "HSE06, with r²SCAN's change to the finer mesh in its energy", "charge": -1, "stable_for_fermi_levels_eV": null, "net_spin_μB": 0, "structure": "One As lies 0.74 Å from a 4-fold site of Ga, with 3 As at 2.46 to 3.06 Å, 1 Ga at 2.56 Å and 1 S at 3.03 Å. One S lies 0.93 Å from a 4-fold site of As, with 3 Ga at 2.32 to 2.42 Å. Those two atoms are 3.03 Å apart.", "energy_eV": {"HSE06": 2884.576}, "of_which_Kumagai_Oba_correction_eV": 0.093}], "search": {"charges_tried": [-3, -2, -1, 0, 1, 2, 3, 4, 5], "r2SCAN_relaxations_in_the_small_cell": 432, "r2SCAN_relaxations_in_the_main_cell": 30, "HSE06_relaxations": 10}, "host_crystal": {"lattice": "relaxed in r²SCAN", "primitive_cell_Å": ["2.8335 -2.8335 0.0000", "-2.8335 0.0000 -2.8333", "2.8335 2.8335 0.0000"], "atoms_Å": ["Ga 0.0000 0.0000 0.0000", "As 1.4167 -1.4167 -1.4167"], "static_permittivity_in_r2SCAN_xx_yy_zz": [13.6, 13.6, 13.6], "supercells": {"small": {"atoms": 64, "nearest_image_Å": 11.3}, "main": {"atoms": 216, "nearest_image_Å": 17.0, "matrix": [[3, 6, 3], [3, 0, 3], [3, 0, -3]], "k_point": [0.23, -0.23, -0.25]}, "large": {"atoms": 440, "nearest_image_Å": 23.7}}}, "run_times": ["search of many r²SCAN relaxations, four at a time, in the small cell, 13 runs (64 atoms): 1,194 to 2,656 s each on 16 vCPUs (AMD EPYC).", "r²SCAN relaxation, in the main cell: 72 s on 32 vCPUs (AMD EPYC).", "r²SCAN relaxation, in the main cell, 30 runs: 7 to 22 s each on one H100.", "HSE06 band edges, in the primitive cell (2 atoms): 15 s on 32 vCPUs (AMD EPYC).", "r²SCAN band edges, in the primitive cell, 2 runs (2 atoms): 6 to 25 s each on 32 vCPUs (AMD EPYC).", "HSE06 relaxation, in the main cell, 11 runs: 16 to 58 s each on one H100.", "r²SCAN single point, in the main cell on 2×2×2 k-points: 273 s on 32 vCPUs (AMD EPYC).", "r²SCAN single point, in the main cell on 2×2×2 k-points, 17 runs: 11 to 21 s each on one H100.", "r²SCAN single point, in the main cell, 5 runs: 5 to 9 s each on one H100.", "r²SCAN relaxation, in the large cell, 3 runs: 14 to 23 s each on one H100."]}